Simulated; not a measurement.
{"formula": "TlCeMgCl6", "space_group": "P-31c", "property": "refractive index and optical absorption", "method": {"name": "r²SCAN+U by independent particles, moved to HSE06's gap, without excitons, local fields, phonons or spin–orbit coupling", "program": "dft", "known_error": "We have no test on magnets, and in our tests on 54 other crystals with direct gaps over 1.2 eV, it missed the refractive index measured below the gap by 3% on average."}, "notes": ["Spin–orbit coupling, which is left out, splits a partly filled f shell, and may change the gap and this spectrum markedly.", "The onsets share the error of HSE06's gap. We have no test on such magnets, and in our tests on 44 magnetic insulators of 3d metals HSE06 missed the measured gap by 0.7 eV on average.", "The remaining notes are on the crystal's structure and ground state.", "In our tests on UO₂, CeO₂ and CeF₃, the gap in r²SCAN+U was about 1 to 3 eV too narrow (against the measured gaps in Chen and Kaltsoyannis, J. Phys. Chem. C 126, 11426, 2022; Lukens et al., Chemical Science, 2023; and Itoh et al., Journal of Luminescence, 2009).", "r²SCAN+U can choose the wrong magnetic order, or give one to a crystal that really has none."], "caution": "Some of these results are doubtful; see the notes after them.", "values": {"refractive_index_at_long_wavelengths": 1.64, "electronic_permittivity": 2.69, "refractive_index_at_589_nm": 1.66, "refractive_index_at_589_nm_by_polarisation": {"across c": 1.66, "along c": 1.65}, "birefringence_at_long_wavelengths": 0.015, "birefringence_at_589_nm": 0.016, "abbe_number": 53, "onset_of_direct_absorption_at_1_per_μm_eV": 6.22, "onset_above_band_gap_eV": 1.4, "onset_of_direct_absorption_at_10_per_μm_eV": 7.87, "direct_absorption_at_589_nm_per_μm": 0, "efficiency_of_an_ideal_solar_cell_0.5_μm_thick_by_direct_absorption_percent": 0.0}, "structure": {"cell": {"a": 6.94, "c": 13.631}, "sites": [["Tl", "2b", 0, 0, 0], ["Ce", "2c", "1/3", "2/3", 0.25], ["Mg", "2d", "2/3", "1/3", 0.25], ["Cl", "12i", 0.0274, 0.3837, 0.6418]], "relaxed_in": "r²SCAN+U (U = 1 eV on Ce)", "starting_structure": "a calculated one from the Alexandria database"}, "ground_state": {"method": "r²SCAN+U", "program": "dft", "energy_above_hull_meV_per_atom": 47, "magnetic_order": "ferromagnetic", "kind_of_order_is_decided_in_this_method": false}, "notes_on_the_results": {"notes": ["Every transition is moved up by 2.68 eV, which makes the least direct gap 4.84 eV, as in HSE06. That is also its band gap, to within 0.02 eV.", "The transition across r²SCAN+U's least direct gap, at M, is forbidden or nearly so: its Kane energy 2|p|²/m is under 0.01 eV. No transition at that point up to 3.0 eV higher has a mean Kane energy of 1 eV.", "Direct absorption that is under 1 per μm, but can still matter in a thick piece, begins at the least direct gap of 4.84 eV.", "The polarisations' onsets lie close together: their spread, from where one reaches 1 per μm to where all do, is 0.05 eV.", "Up to 12 eV, the mean ε₂, smoothed by 0.1 eV, has peaks of 0.23 at 6.5 eV, 0.40 at 7.4 eV, 5.2 at 9.1 eV and 3.3 at 11.3 eV.", "The shift exceeds the gap that it corrects, so the strength of the absorption near the edge is uncertain. Where that absorption is strong, the index is uncertain too, even at long wavelengths. In a magnet one shift for all transitions is crude, and those within an ion's own shell, which colour many such crystals, are missing. With Tl, spin–orbit coupling could lower the edge by anything from almost nothing to about 1.2 eV, and no value from this spectrum is corrected for that. If p, d or f levels of Tl form a band edge, spin–orbit coupling mixes them, which can brighten a weak or forbidden transition, though not one that parity forbids. r²SCAN+U misplaces the f levels of Ce, so the transitions from or to them are unreliable.", "The remaining notes are on the crystal's structure and ground state.", "The magnetic order is undecided, since the lowest states are too close to rank with confidence."]}, "run_times": {"this_property": ["HSE06 single point with band energies (18 atoms, 18 k-points, bands at 2 k-points, spin-polarised): 4.7 min on 16 vCPUs (Intel Xeon).", "r²SCAN+U single point with independent-particle optics, 2 runs (18 atoms, 75 k-points, spin-polarised): 73 s (1 k-point for the optics, 59 empty bands) and 8.4 min (123 empty bands, k·p interpolation between the k-points) on 16 vCPUs (Intel Xeon).", "Together these used 3.8 vCPU-hours."]}}